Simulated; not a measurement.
{"formula": "ScTi2Zn9", "space_group": "R-3m", "property": "magnetic moments under pressure", "method": {"name": "r²SCAN, from cells of slightly less and more volume with the shape and atoms relaxed, at 0 K", "program": "dft", "known_error": "In our tests of r²SCAN on three strongly magnetic metals, the net moment's fall with pressure was within 12% of the measured one in two of them, but three times too small in YFe₂, and in 29 crystals whose d ln m/d ln V was 1 or more, another meta-GGA found no magnetic order in half, and typically differed by a factor of two in the rest."}, "notes": ["The remaining notes are on the crystal's structure and ground state.", "r²SCAN can give a metal moments that are too large, or that the real one lacks, and can choose the wrong order."], "structure": {"cell": {"a": 5.06, "c": 24.578}, "sites": [["Sc", "3a", 0, 0, 0], ["Ti", "6c", 0, 0, 0.1473], ["Zn", "3b", 0, 0, 0.5], ["Zn", "6c", 0, 0, 0.3348], ["Zn", "18h", 0.1635, 0.8365, 0.2479]], "relaxed_in": "r²SCAN", "starting_structure": "a calculated one from the Alexandria database"}, "values": {"log_moment_slope_with_log_volume": 0.58, "hydrostatic_bulk_modulus_GPa": 107}, "ground_state": {"method": "r²SCAN", "program": "dft", "energy_above_hull_meV_per_atom": 12, "magnetic_order": "ferromagnetic"}, "notes_on_the_results": {"notes": ["With 2% less and more volume (steps of 0.02 in ln V), and the shape and atoms relaxed, in the same magnetic order, the pressure changes by +2.23 and −2.03 GPa, which is a bulk modulus of 107 GPa. Each 1% of volume changes a by 0.34% and c by 0.33%.", "The integral of the spin density's size, which is 0.27 μB per atom, changes by −1.15% when squeezed and by +1.16% when stretched, so d ln m/d ln V is 0.58. The net moment changes by −0.028 and +0.028 μB per formula unit."]}, "run_times": {"this_property": ["r²SCAN relaxation in a fixed cell, 5 runs (12 atoms, 500 k-points, spin-polarised): from 18 s (1 step) to 39 s (3 steps) on 16 vCPUs (Intel Xeon), summing to 2.1 min."]}}